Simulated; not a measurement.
{"material": "amorphous Sc₀.₅Si₀.₅O₁.₀₇N₀.₄₆ on GaN", "family": "amorphous insulators on GaN and silicon carbide", "design": {"channel": "GaN", "host": "Si", "guest": "Sc", "share": 0.5, "nitrogen": 0.3}, "what": "one periodic stack of amorphous Sc₀.₅Si₀.₅O₁.₀₇N₀.₄₆ and GaN(0001), with two interfaces", "formula": "Ga120Sc24H18N144O57Si24", "method": "Quenched from the melt with the learned potential PET-MAD, and partly relaxed in r²SCAN with the channel's inner planes held. The barriers use this stack's line-up, HSE06 edges for the channel, and dielectric-dependent PBE0 edges for the vibrating glass. The channel is two mirrored halves, whose backs are capped with hydrogen and face each other across a gap.", "check_against_measurements": {"summary": "Barriers for holes were compared with 18 photoemission values from three groups, mostly of simple oxides on GaN. A change of insulator within one group's values was 0.63 eV off, against 1.03 eV for predicting no change, but among the metal oxides alone it was hardly better than predicting no change. Barriers for electrons failed the same check (1.6 eV off, no better than no change), and oxynitrides, the interface's own dipole and the other properties are unchecked.", "properties": {"barrier for holes": {"bar": "missed, with an error in a change of 0.63 eV, where 0.5 was allowed and predicting no change gives 1.03", "least_change_taken_as_resolved": "0.65 eV"}}, "failed": {"barrier for electrons": "an error in a change of 1.63 eV, against a bar of 0.50 and 1.60 for predicting no change"}}, "known_limit": "Against 12 measured cases on GaN and SiC, ten of this method's conduction edges were within about 0.8 eV, as often high as low. MgO's was about 3 eV too low, and that of an oxide of Al and Ti 1.5 eV too high. So a change in the barrier for electrons between insulators was no better than predicting none.", "caveats": ["By our own rule, a cell is partly crystallised if its cations' strongest Bragg peak is over half a perfect crystal's. Glassy ones have 0.15 to 0.4 of it, and some lie between.", "The hybrid's gaps of these glasses can miss those of real films by about 2 eV either way. Silica's is 9.9 eV against a measured 8.9 (Afanas'ev and Stesmans, 2000), and MgO's barriers on GaN are 2.3 eV for holes and 0.1 for electrons, against a measured 1.2 and 2.8 (Supardan and colleagues, 2019)."], "against_photoemission": "This very pair wasn't compared. In the check's SiO₂ on GaN, the barrier for holes is within 0.1 eV of the median of 2 series of measurements (whose values span 1.2 eV). Nitrogen moves the valence edge, and this design may miss by another amount.", "quench_ps": 13.8, "partly_crystallised": false, "strongest_bragg_peak_of_the_cations": 0.267, "barriers_ev": {"electrons": 3.049, "holes": -0.583}, "r2scan_gap_at_one_k_point_ev": 1.111, "largest_force_left_ev_angstrom": 0.057, "structure_from_learned_potential": {"lattice_angstrom": [[9.567, 5.524, 0.0], [-9.567, 5.524, 0.0], [0.0, 0.0, 48.066]], "sites_fractional": [["Ga", 0.9951, 0.4989, 0.5822], ["Ga", 0.1646, 0.8411, 0.5812], ["Ga", 0.9996, 0.0035, 0.5849], ["Ga", 0.1619, 0.3377, 0.5844], ["Ga", 0.3338, 0.6669, 0.5802], ["Ga", 0.3283, 0.1678, 0.582], ["Ga", 0.4931, 0.4995, 0.5806], ["Ga", 0.665, 0.8328, 0.5849], ["Ga", 0.5021, 1.0, 0.5819], ["Ga", 0.6646, 0.3309, 0.5816], ["Ga", 0.8282, 0.6571, 0.5862], ["Ga", 0.8336, 0.1687, 0.587], ["N", 0.166, 0.672, 0.5706], ["N", 0.3352, 0.0033, 0.57], ["N", 0.1621, 0.1691, 0.5704], ["N", 0.3286, 0.4992, 0.5679], ["N", 0.5028, 0.8339, 0.5692], ["N", 0.4957, 0.3324, 0.5699], ["N", 0.6667, 0.6672, 0.5721], ["N", 0.8312, 0.9991, 0.5725], ["N", 0.668, 0.165, 0.57], ["N", 0.8293, 0.4999, 0.5688], ["N", 0.9916, 0.831, 0.5718], ["N", 0.9945, 0.332, 0.5698], ["Ga", 0.1661, 0.6669, 0.5293], ["Ga", 0.3343, 0.0007, 0.529], ["Ga", 0.1656, 0.1674, 0.5297], ["Ga", 0.3319, 0.4989, 0.5283], ["Ga", 0.5012, 0.8336, 0.5289], ["Ga", 0.4997, 0.3329, 0.529], ["Ga", 0.6678, 0.6676, 0.5301], ["Ga", 0.8331, 0.0006, 0.5306], ["Ga", 0.6682, 0.1666, 0.5295], ["Ga", 0.8331, 0.5007, 0.529], ["Ga", 0.9976, 0.8327, 0.5301], ["Ga", 0.9991, 0.3324, 0.5298], ["N", 0.0, 0.5, 0.5164], ["N", 0.1667, 0.8333, 0.5164], ["N", 0.0, 0.0, 0.5164], ["N", 0.1667, 0.3333, 0.5164], ["N", 0.3333, 0.6667, 0.5164], ["N", 0.3333, 0.1667, 0.5164], ["N", 0.5, 0.5, 0.5164], ["N", 0.6667, 0.8333, 0.5164], ["N", 0.5, 0.0, 0.5164], ["N", 0.6667, 0.3333, 0.5164], ["N", 0.8333, 0.6667, 0.5164], ["N", 0.8333, 0.1667, 0.5164], ["Ga", 0.0, 0.5, 0.4757], ["Ga", 0.1667, 0.8333, 0.4757], ["Ga", 0.0, 0.0, 0.4757], ["Ga", 0.1667, 0.3333, 0.4757], ["Ga", 0.3333, 0.6667, 0.4757], ["Ga", 0.3333, 0.1667, 0.4757], ["Ga", 0.5, 0.5, 0.4757], ["Ga", 0.6667, 0.8333, 0.4757], ["Ga", 0.5, 0.0, 0.4757], ["Ga", 0.6667, 0.3333, 0.4757], ["Ga", 0.8333, 0.6667, 0.4757], ["Ga", 0.8333, 0.1667, 0.4757], ["N", 0.1667, 0.6667, 0.4623], ["N", 0.3333, 1.0, 0.4623], ["N", 0.1667, 0.1667, 0.4623], ["N", 0.3333, 0.5, 0.4623], ["N", 0.5, 0.8333, 0.4623], ["N", 0.5, 0.3333, 0.4623], ["N", 0.6667, 0.6667, 0.4623], ["N", 0.8333, 1.0, 0.4623], ["N", 0.6667, 0.1667, 0.4623], ["N", 0.8333, 0.5, 0.4623], ["N", 0.0, 0.8333, 0.4623], ["N", 1.0, 0.3333, 0.4623], ["Ga", 0.1667, 0.6667, 0.4216], ["Ga", 0.3333, 1.0, 0.4216], ["Ga", 0.1667, 0.1667, 0.4216], ["Ga", 0.3333, 0.5, 0.4216], ["Ga", 0.5, 0.8333, 0.4216], ["Ga", 0.5, 0.3333, 0.4216], ["Ga", 0.6667, 0.6667, 0.4216], ["Ga", 0.8333, 1.0, 0.4216], ["Ga", 0.6667, 0.1667, 0.4216], ["Ga", 0.8333, 0.5, 0.4216], ["Ga", 0.0, 0.8333, 0.4216], ["Ga", 1.0, 0.3333, 0.4216], ["N", 0.0, 0.5, 0.4083], ["N", 0.1667, 0.8333, 0.4083], ["N", 0.0, 0.0, 0.4083], ["N", 0.1667, 0.3333, 0.4083], ["N", 0.3333, 0.6667, 0.4083], ["N", 0.3333, 0.1667, 0.4083], ["N", 0.5, 0.5, 0.4083], ["N", 0.6667, 0.8333, 0.4083], ["N", 0.5, 0.0, 0.4083], ["N", 0.6667, 0.3333, 0.4083], ["N", 0.8333, 0.6667, 0.4083], ["N", 0.8333, 0.1667, 0.4083], ["Ga", 0.0, 0.5, 0.3676], ["Ga", 0.1667, 0.8333, 0.3676], ["Ga", 0.0, 0.0, 0.3676], ["Ga", 0.1667, 0.3333, 0.3676], ["Ga", 0.3333, 0.6667, 0.3676], ["Ga", 0.3333, 0.1667, 0.3676], ["Ga", 0.5, 0.5, 0.3676], ["Ga", 0.6667, 0.8333, 0.3676], ["Ga", 0.5, 0.0, 0.3676], ["Ga", 0.6667, 0.3333, 0.3676], ["Ga", 0.8333, 0.6667, 0.3676], ["Ga", 0.8333, 0.1667, 0.3676], ["N", 0.1667, 0.6667, 0.3543], ["N", 0.3333, 1.0, 0.3543], ["N", 0.1667, 0.1667, 0.3543], ["N", 0.3333, 0.5, 0.3543], ["N", 0.5, 0.8333, 0.3543], ["N", 0.5, 0.3333, 0.3543], ["N", 0.6667, 0.6667, 0.3543], ["N", 0.8333, 1.0, 0.3543], ["N", 0.6667, 0.1667, 0.3543], ["N", 0.8333, 0.5, 0.3543], ["N", 0.0, 0.8333, 0.3543], ["N", 1.0, 0.3333, 0.3543], ["H", 0.3333, 1.0, 0.3331], ["H", 0.1667, 0.1667, 0.3331], ["H", 0.3333, 0.5, 0.3331], ["H", 0.5, 0.8333, 0.3331], ["H", 0.6667, 0.6667, 0.3331], ["H", 0.6667, 0.1667, 0.3331], ["H", 0.8333, 0.5, 0.3331], ["H", 0.0, 0.8333, 0.3331], ["H", 1.0, 0.3333, 0.3331], ["Ga", 0.008, 0.505, 0.9979], ["Ga", 0.1641, 0.8287, 0.0016], ["Ga", 0.0016, 0.0018, 0.9971], ["Ga", 0.169, 0.3336, 0.0011], ["Ga", 0.3307, 0.6669, 0.0], ["Ga", 0.3348, 0.1681, 0.0039], ["Ga", 0.4982, 0.4971, 0.9994], ["Ga", 0.6711, 0.8337, 0.0068], ["Ga", 0.5027, 0.0013, 0.0069], ["Ga", 0.6699, 0.3375, 0.9997], ["Ga", 0.8303, 0.6616, 0.9974], ["Ga", 0.8438, 0.1724, 0.9966], ["N", 0.1683, 0.6682, 0.0151], ["N", 0.3337, 0.9978, 0.0139], ["N", 0.1655, 0.1653, 0.0147], ["N", 0.3354, 0.5027, 0.013], ["N", 0.5027, 0.8335, 0.0135], ["N", 0.504, 0.3335, 0.0147], ["N", 0.6649, 0.6641, 0.0134], ["N", 0.8359, 0.003, 0.0128], ["N", 0.6722, 0.1688, 0.0115], ["N", 0.8376, 0.5013, 0.0129], ["N", 0.9959, 0.8318, 0.0117], ["N", 0.0045, 0.3373, 0.0134], ["Ga", 0.1657, 0.6656, 0.0546], ["Ga", 0.3315, 0.9993, 0.0553], ["Ga", 0.1654, 0.1664, 0.0546], ["Ga", 0.3334, 0.4999, 0.0538], ["Ga", 0.4988, 0.8314, 0.0556], ["Ga", 0.5015, 0.3341, 0.0547], ["Ga", 0.6668, 0.6641, 0.0545], ["Ga", 0.8364, 0.0031, 0.0541], ["Ga", 0.6704, 0.1699, 0.0541], ["Ga", 0.8353, 0.5011, 0.0533], ["Ga", 0.9982, 0.833, 0.0531], ["Ga", 0.0011, 0.3351, 0.0536], ["N", 0.0, 0.5, 0.0673], ["N", 0.1667, 0.8333, 0.0673], ["N", 0.0, 0.0, 0.0673], ["N", 0.1667, 0.3333, 0.0673], ["N", 0.3333, 0.6667, 0.0673], ["N", 0.3333, 0.1667, 0.0673], ["N", 0.5, 0.5, 0.0673], ["N", 0.6667, 0.8333, 0.0673], ["N", 0.5, 0.0, 0.0673], ["N", 0.6667, 0.3333, 0.0673], ["N", 0.8333, 0.6667, 0.0673], ["N", 0.8333, 0.1667, 0.0673], ["Ga", 0.0, 0.5, 0.1081], ["Ga", 0.1667, 0.8333, 0.1081], ["Ga", 0.0, 0.0, 0.1081], ["Ga", 0.1667, 0.3333, 0.1081], ["Ga", 0.3333, 0.6667, 0.1081], ["Ga", 0.3333, 0.1667, 0.1081], ["Ga", 0.5, 0.5, 0.1081], ["Ga", 0.6667, 0.8333, 0.1081], ["Ga", 0.5, 0.0, 0.1081], ["Ga", 0.6667, 0.3333, 0.1081], ["Ga", 0.8333, 0.6667, 0.1081], ["Ga", 0.8333, 0.1667, 0.1081], ["N", 0.1667, 0.6667, 0.1214], ["N", 0.3333, 1.0, 0.1214], ["N", 0.1667, 0.1667, 0.1214], ["N", 0.3333, 0.5, 0.1214], ["N", 0.5, 0.8333, 0.1214], ["N", 0.5, 0.3333, 0.1214], ["N", 0.6667, 0.6667, 0.1214], ["N", 0.8333, 1.0, 0.1214], ["N", 0.6667, 0.1667, 0.1214], ["N", 0.8333, 0.5, 0.1214], ["N", 0.0, 0.8333, 0.1214], ["N", 1.0, 0.3333, 0.1214], ["Ga", 0.1667, 0.6667, 0.1621], ["Ga", 0.3333, 1.0, 0.1621], ["Ga", 0.1667, 0.1667, 0.1621], ["Ga", 0.3333, 0.5, 0.1621], ["Ga", 0.5, 0.8333, 0.1621], ["Ga", 0.5, 0.3333, 0.1621], ["Ga", 0.6667, 0.6667, 0.1621], ["Ga", 0.8333, 1.0, 0.1621], ["Ga", 0.6667, 0.1667, 0.1621], ["Ga", 0.8333, 0.5, 0.1621], ["Ga", 0.0, 0.8333, 0.1621], ["Ga", 1.0, 0.3333, 0.1621], ["N", 0.0, 0.5, 0.1754], ["N", 0.1667, 0.8333, 0.1754], ["N", 0.0, 0.0, 0.1754], ["N", 0.1667, 0.3333, 0.1754], ["N", 0.3333, 0.6667, 0.1754], ["N", 0.3333, 0.1667, 0.1754], ["N", 0.5, 0.5, 0.1754], ["N", 0.6667, 0.8333, 0.1754], ["N", 0.5, 0.0, 0.1754], ["N", 0.6667, 0.3333, 0.1754], ["N", 0.8333, 0.6667, 0.1754], ["N", 0.8333, 0.1667, 0.1754], ["Ga", 0.0, 0.5, 0.2161], ["Ga", 0.1667, 0.8333, 0.2161], ["Ga", 0.0, 0.0, 0.2161], ["Ga", 0.1667, 0.3333, 0.2161], ["Ga", 0.3333, 0.6667, 0.2161], ["Ga", 0.3333, 0.1667, 0.2161], ["Ga", 0.5, 0.5, 0.2161], ["Ga", 0.6667, 0.8333, 0.2161], ["Ga", 0.5, 0.0, 0.2161], ["Ga", 0.6667, 0.3333, 0.2161], ["Ga", 0.8333, 0.6667, 0.2161], ["Ga", 0.8333, 0.1667, 0.2161], ["N", 0.1667, 0.6667, 0.2294], ["N", 0.3333, 1.0, 0.2294], ["N", 0.1667, 0.1667, 0.2294], ["N", 0.3333, 0.5, 0.2294], ["N", 0.5, 0.8333, 0.2294], ["N", 0.5, 0.3333, 0.2294], ["N", 0.6667, 0.6667, 0.2294], ["N", 0.8333, 1.0, 0.2294], ["N", 0.6667, 0.1667, 0.2294], ["N", 0.8333, 0.5, 0.2294], ["N", 0.0, 0.8333, 0.2294], ["N", 1.0, 0.3333, 0.2294], ["H", 0.3333, 1.0, 0.2507], ["H", 0.1667, 0.1667, 0.2507], ["H", 0.3333, 0.5, 0.2507], ["H", 0.5, 0.8333, 0.2507], ["H", 0.6667, 0.6667, 0.2507], ["H", 0.6667, 0.1667, 0.2507], ["H", 0.8333, 0.5, 0.2507], ["H", 0.0, 0.8333, 0.2507], ["H", 1.0, 0.3333, 0.2507], ["Sc", 0.8663, 0.367, 0.9403], ["Sc", 0.1325, 0.4833, 0.7461], ["N", 0.999, 0.3364, 0.7712], ["O", 0.7991, 0.6081, 0.6256], ["O", 0.6834, 0.3606, 0.9608], ["N", 0.9741, 0.0088, 0.7044], ["O", 0.2367, 0.7938, 0.8216], ["O", 0.272, 0.945, 0.7647], ["O", 0.7706, 0.6293, 0.961], ["O", 0.1114, 0.6236, 0.6706], ["Sc", 0.72, 0.943, 0.7134], ["Si", 0.6718, 0.5482, 0.7678], ["O", 0.4258, 0.5327, 0.7144], ["Si", 0.013, 0.1709, 0.9467], ["O", 0.3779, 0.095, 0.7157], ["O", 0.9832, 0.491, 0.7164], ["Si", 0.1172, 0.6856, 0.8422], ["N", 0.8887, 0.2044, 0.959], ["N", 0.9849, 0.5198, 0.6209], ["O", 0.0495, 0.2064, 0.9146], ["O", 0.0008, 0.237, 0.6778], ["Sc", 0.4279, 0.722, 0.6991], ["O", 0.3598, 0.5307, 0.8251], ["O", 0.0887, 0.3677, 0.8229], ["N", 0.19, 0.014, 0.6708], ["O", 0.1482, 0.3138, 0.7233], ["N", 0.9263, 0.0774, 0.7933], ["Si", 0.3499, 0.1364, 0.6858], ["O", 0.5256, 0.1949, 0.7779], ["O", 0.7423, 0.2005, 0.8044], ["N", 0.0355, 0.5365, 0.9593], ["Sc", 0.9996, 0.3578, 0.6447], ["N", 0.845, 0.1693, 0.6265], ["O", 0.5212, 0.9018, 0.722], ["Si", 0.5871, 0.8591, 0.785], ["O", 0.3103, 0.1542, 0.6215], ["N", 0.0543, 0.7791, 0.71], ["Sc", 0.1421, 0.1916, 0.8795], ["O", 0.7259, 0.0731, 0.6781], ["N", 0.5905, 0.5862, 0.7919], ["O", 0.9735, 0.5785, 0.8277], ["O", 0.3265, 0.1668, 0.9653], ["Si", 0.1823, 0.6884, 0.949], ["O", 0.7, 0.8926, 0.7588], ["O", 0.2124, 0.9597, 0.9066], ["N", 0.5847, 0.494, 0.6691], ["O", 0.6418, 0.822, 0.6271], ["Si", 0.0188, 0.1779, 0.7091], ["N", 0.3533, 0.6743, 0.6201], ["O", 0.2109, 0.1568, 0.7563], ["Sc", 0.4661, 0.0264, 0.7417], ["O", 0.2143, 0.4016, 0.8729], ["O", 0.1717, 0.8736, 0.6213], ["O", 0.0312, 0.0155, 0.6242], ["Sc", 0.287, 0.786, 0.785], ["O", 0.1911, 0.3127, 0.9616], ["Si", 0.4408, 0.464, 0.6857], ["Si", 0.4937, 0.827, 0.6342], ["N", 0.5226, 0.9679, 0.7832], ["Si", 0.4296, 0.5569, 0.7939], ["Sc", 0.1276, 0.5005, 0.8978], ["Sc", 0.9445, 0.4566, 0.7956], ["O", 0.4367, 0.7074, 0.7833], ["O", 0.5192, 0.9757, 0.6205], ["Sc", 0.8283, 0.2998, 0.7027], ["O", 0.305, 0.4423, 0.7726], ["O", 0.3204, 0.2626, 0.9187], ["O", 0.1837, 0.5898, 0.8558], ["Sc", 0.8715, 0.0485, 0.6552], ["Si", 0.0311, 0.9006, 0.6904], ["N", 0.4863, 0.4535, 0.9611], ["Si", 0.8196, 0.4669, 0.635], ["Si", 0.3299, 0.5106, 0.6314], ["N", 0.8183, 0.373, 0.6644], ["N", 0.0153, 0.0263, 0.9584], ["O", 0.0385, 0.9027, 0.7783], ["Si", 0.1731, 0.0149, 0.6353], ["O", 0.1722, 0.8285, 0.9624], ["N", 0.6673, 0.3307, 0.6205], ["Sc", 0.1724, 0.9953, 0.9433], ["Sc", 0.3431, 0.3412, 0.739], ["O", 0.4804, 0.1748, 0.6647], ["O", 0.3543, 0.523, 0.6655], ["Si", 0.2003, 0.0369, 0.7774], ["Sc", 0.8204, 0.0649, 0.8339], ["Sc", 0.6619, 0.1634, 0.6478], ["O", 0.6505, 0.0322, 0.8548], ["N", 0.0976, 0.6268, 0.7706], ["Sc", 0.1155, 0.2497, 0.7931], ["O", 0.91, 0.8211, 0.6665], ["N", 0.477, 0.1065, 0.832], ["Sc", 0.4842, 0.2928, 0.8935], ["O", 0.6781, 0.2324, 0.736], ["O", 0.3246, 0.7048, 0.9637], ["Si", 0.3482, 0.1511, 0.8337], ["N", 0.2447, 0.127, 0.8073], ["O", 0.56, 0.1716, 0.8873], ["N", 0.3365, 0.2242, 0.8622], ["N", 0.2074, 0.7048, 0.9142], ["Si", 0.2342, 0.8384, 0.8924], ["O", 0.2404, 0.6709, 0.7176], ["O", 0.6833, 0.8697, 0.8115], ["O", 0.3462, 0.2882, 0.6908], ["Si", 0.2153, 0.4689, 0.8429], ["Sc", 0.8388, 0.8694, 0.7853], ["Si", 0.5227, 0.0522, 0.8642], ["Sc", 0.0171, 0.7444, 0.7536], ["Si", 0.3364, 0.3106, 0.9506], ["O", 0.6341, 0.4587, 0.9151], ["Sc", 0.1704, 0.6949, 0.635], ["O", 0.8127, 0.6924, 0.7585], ["O", 0.6435, 0.7828, 0.6877], ["Si", 0.0944, 0.65, 0.7032], ["Si", 0.5698, 0.1157, 0.8028], ["Si", 0.6324, 0.3204, 0.7569], ["O", 0.8731, 0.1557, 0.7252], ["Sc", 0.8305, 0.1525, 0.7691], ["O", 0.9792, 0.0949, 0.8555], ["O", 0.4569, 0.4854, 0.619], ["N", 0.1729, 0.3834, 0.6223], ["O", 0.1097, 0.77, 0.8687], ["Sc", 0.7111, 0.6948, 0.6578], ["O", 0.937, 0.4059, 0.9034], ["O", 0.7578, 0.4476, 0.7761], ["N", 0.5634, 0.415, 0.7452], ["Sc", 0.5063, 0.3384, 0.6397], ["O", 0.3848, 0.9097, 0.8759], ["O", 0.4299, 0.8213, 0.6643], ["Si", 0.6465, 0.4836, 0.9478]]}, "structure_after_r2scan": {"lattice_angstrom": [[9.567, 5.524, 0.0], [-9.567, 5.524, 0.0], [0.0, 0.0, 48.066]], "sites_fractional": [["Ga", 0.9965, 0.4981, 0.5831], ["Ga", 0.1658, 0.8389, 0.5818], ["Ga", 0.0009, 0.0017, 0.5846], ["Ga", 0.1632, 0.3362, 0.5844], ["Ga", 0.3352, 0.665, 0.5803], ["Ga", 0.3299, 0.1666, 0.5824], ["Ga", 0.4947, 0.4973, 0.581], ["Ga", 0.6656, 0.8308, 0.5853], ["Ga", 0.5034, 0.9984, 0.5823], ["Ga", 0.6662, 0.3294, 0.5826], ["Ga", 0.8293, 0.6549, 0.5871], ["Ga", 0.8352, 0.167, 0.5872], ["N", 0.1674, 0.6708, 0.5705], ["N", 0.3362, 0.0016, 0.5701], ["N", 0.1639, 0.1676, 0.5702], ["N", 0.331, 0.4981, 0.5678], ["N", 0.5042, 0.8327, 0.5692], ["N", 0.4975, 0.3309, 0.5699], ["N", 0.668, 0.6656, 0.5723], ["N", 0.8321, 0.9966, 0.5723], ["N", 0.6685, 0.1635, 0.5701], ["N", 0.8305, 0.4988, 0.5692], ["N", 0.993, 0.8289, 0.5718], ["N", 0.9963, 0.3317, 0.5699], ["Ga", 0.1661, 0.6667, 0.5296], ["Ga", 0.3344, 0.0006, 0.5294], ["Ga", 0.1659, 0.1675, 0.5298], ["Ga", 0.3322, 0.4988, 0.5285], ["Ga", 0.5015, 0.8336, 0.5291], ["Ga", 0.4999, 0.3327, 0.5294], ["Ga", 0.6681, 0.6675, 0.5305], ["Ga", 0.8331, 0.0003, 0.5309], ["Ga", 0.6683, 0.1666, 0.5299], ["Ga", 0.8331, 0.5005, 0.5295], ["Ga", 0.9975, 0.8322, 0.5304], ["Ga", 0.9991, 0.3325, 0.53], ["N", 0.0, 0.5, 0.5164], ["N", 0.1667, 0.8333, 0.5164], ["N", 0.0, 0.0, 0.5164], ["N", 0.1667, 0.3333, 0.5164], ["N", 0.3333, 0.6667, 0.5164], ["N", 0.3333, 0.1667, 0.5164], ["N", 0.5, 0.5, 0.5164], ["N", 0.6667, 0.8333, 0.5164], ["N", 0.5, 0.0, 0.5164], ["N", 0.6667, 0.3333, 0.5164], ["N", 0.8333, 0.6667, 0.5164], ["N", 0.8333, 0.1667, 0.5164], ["Ga", 0.0, 0.5, 0.4757], ["Ga", 0.1667, 0.8333, 0.4757], ["Ga", 0.0, 0.0, 0.4757], ["Ga", 0.1667, 0.3333, 0.4757], ["Ga", 0.3333, 0.6667, 0.4757], ["Ga", 0.3333, 0.1667, 0.4757], ["Ga", 0.5, 0.5, 0.4757], ["Ga", 0.6667, 0.8333, 0.4757], ["Ga", 0.5, 0.0, 0.4757], ["Ga", 0.6667, 0.3333, 0.4757], ["Ga", 0.8333, 0.6667, 0.4757], ["Ga", 0.8333, 0.1667, 0.4757], ["N", 0.1667, 0.6667, 0.4623], ["N", 0.3333, 1.0, 0.4623], ["N", 0.1667, 0.1667, 0.4623], ["N", 0.3333, 0.5, 0.4623], ["N", 0.5, 0.8333, 0.4623], ["N", 0.5, 0.3333, 0.4623], ["N", 0.6667, 0.6667, 0.4623], ["N", 0.8333, 1.0, 0.4623], ["N", 0.6667, 0.1667, 0.4623], ["N", 0.8333, 0.5, 0.4623], ["N", 0.0, 0.8333, 0.4623], ["N", 1.0, 0.3333, 0.4623], ["Ga", 0.1667, 0.6667, 0.4216], ["Ga", 0.3333, 1.0, 0.4216], ["Ga", 0.1667, 0.1667, 0.4216], ["Ga", 0.3333, 0.5, 0.4216], ["Ga", 0.5, 0.8333, 0.4216], ["Ga", 0.5, 0.3333, 0.4216], ["Ga", 0.6667, 0.6667, 0.4216], ["Ga", 0.8333, 1.0, 0.4216], ["Ga", 0.6667, 0.1667, 0.4216], ["Ga", 0.8333, 0.5, 0.4216], ["Ga", 0.0, 0.8333, 0.4216], ["Ga", 1.0, 0.3333, 0.4216], ["N", 0.0, 0.5, 0.4083], ["N", 0.1667, 0.8333, 0.4083], ["N", 0.0, 0.0, 0.4083], ["N", 0.1667, 0.3333, 0.4083], ["N", 0.3333, 0.6667, 0.4083], ["N", 0.3333, 0.1667, 0.4083], ["N", 0.5, 0.5, 0.4083], ["N", 0.6667, 0.8333, 0.4083], ["N", 0.5, 0.0, 0.4083], ["N", 0.6667, 0.3333, 0.4083], ["N", 0.8333, 0.6667, 0.4083], ["N", 0.8333, 0.1667, 0.4083], ["Ga", 0.0, 0.5, 0.3676], ["Ga", 0.1667, 0.8333, 0.3676], ["Ga", 0.0, 0.0, 0.3676], ["Ga", 0.1667, 0.3333, 0.3676], ["Ga", 0.3333, 0.6667, 0.3676], ["Ga", 0.3333, 0.1667, 0.3676], ["Ga", 0.5, 0.5, 0.3676], ["Ga", 0.6667, 0.8333, 0.3676], ["Ga", 0.5, 0.0, 0.3676], ["Ga", 0.6667, 0.3333, 0.3676], ["Ga", 0.8333, 0.6667, 0.3676], ["Ga", 0.8333, 0.1667, 0.3676], ["N", 0.1667, 0.6667, 0.3543], ["N", 0.3333, 1.0, 0.3543], ["N", 0.1667, 0.1667, 0.3543], ["N", 0.3333, 0.5, 0.3543], ["N", 0.5, 0.8333, 0.3543], ["N", 0.5, 0.3333, 0.3543], ["N", 0.6667, 0.6667, 0.3543], ["N", 0.8333, 1.0, 0.3543], ["N", 0.6667, 0.1667, 0.3543], ["N", 0.8333, 0.5, 0.3543], ["N", 0.0, 0.8333, 0.3543], ["N", 1.0, 0.3333, 0.3543], ["H", 0.3333, 1.0, 0.3331], ["H", 0.1667, 0.1667, 0.3331], ["H", 0.3333, 0.5, 0.3331], ["H", 0.5, 0.8333, 0.3331], ["H", 0.6667, 0.6667, 0.3331], ["H", 0.6667, 0.1667, 0.3331], ["H", 0.8333, 0.5, 0.3331], ["H", 0.0, 0.8333, 0.3331], ["H", 1.0, 0.3333, 0.3331], ["Ga", 0.0077, 0.5069, 0.998], ["Ga", 0.1634, 0.8293, 0.0009], ["Ga", 0.0006, 0.0005, 0.9982], ["Ga", 0.1667, 0.3326, 0.0001], ["Ga", 0.3294, 0.667, 0.0001], ["Ga", 0.3337, 0.1684, 0.0026], ["Ga", 0.497, 0.4969, 0.999], ["Ga", 0.6709, 0.8342, 0.0063], ["Ga", 0.5013, 0.0009, 0.0059], ["Ga", 0.6694, 0.3378, 0.9994], ["Ga", 0.8292, 0.6609, 0.9973], ["Ga", 0.8435, 0.1726, 0.9964], ["N", 0.1683, 0.6701, 0.0153], ["N", 0.3331, 0.9988, 0.0136], ["N", 0.1663, 0.1666, 0.0147], ["N", 0.3335, 0.502, 0.0128], ["N", 0.5023, 0.8339, 0.0136], ["N", 0.5029, 0.3327, 0.0144], ["N", 0.6638, 0.6642, 0.0134], ["N", 0.8348, 0.0033, 0.0132], ["N", 0.6712, 0.1686, 0.0115], ["N", 0.8363, 0.5009, 0.0131], ["N", 0.9951, 0.8301, 0.0121], ["N", 0.0042, 0.3378, 0.0133], ["Ga", 0.1655, 0.666, 0.0545], ["Ga", 0.3314, 0.9996, 0.0548], ["Ga", 0.1659, 0.167, 0.0543], ["Ga", 0.3329, 0.4994, 0.0535], ["Ga", 0.4989, 0.8317, 0.0552], ["Ga", 0.5011, 0.3336, 0.0542], ["Ga", 0.6666, 0.6641, 0.0542], ["Ga", 0.836, 0.003, 0.0541], ["Ga", 0.6702, 0.1698, 0.0536], ["Ga", 0.835, 0.501, 0.0532], ["Ga", 0.9982, 0.8324, 0.053], ["Ga", 0.0013, 0.3352, 0.0533], ["N", 0.0, 0.5, 0.0673], ["N", 0.1667, 0.8333, 0.0673], ["N", 0.0, 0.0, 0.0673], ["N", 0.1667, 0.3333, 0.0673], ["N", 0.3333, 0.6667, 0.0673], ["N", 0.3333, 0.1667, 0.0673], ["N", 0.5, 0.5, 0.0673], ["N", 0.6667, 0.8333, 0.0673], ["N", 0.5, 0.0, 0.0673], ["N", 0.6667, 0.3333, 0.0673], ["N", 0.8333, 0.6667, 0.0673], ["N", 0.8333, 0.1667, 0.0673], ["Ga", 0.0, 0.5, 0.1081], ["Ga", 0.1667, 0.8333, 0.1081], ["Ga", 0.0, 0.0, 0.1081], ["Ga", 0.1667, 0.3333, 0.1081], ["Ga", 0.3333, 0.6667, 0.1081], ["Ga", 0.3333, 0.1667, 0.1081], ["Ga", 0.5, 0.5, 0.1081], ["Ga", 0.6667, 0.8333, 0.1081], ["Ga", 0.5, 0.0, 0.1081], ["Ga", 0.6667, 0.3333, 0.1081], ["Ga", 0.8333, 0.6667, 0.1081], ["Ga", 0.8333, 0.1667, 0.1081], ["N", 0.1667, 0.6667, 0.1214], ["N", 0.3333, 1.0, 0.1214], ["N", 0.1667, 0.1667, 0.1214], ["N", 0.3333, 0.5, 0.1214], ["N", 0.5, 0.8333, 0.1214], ["N", 0.5, 0.3333, 0.1214], ["N", 0.6667, 0.6667, 0.1214], ["N", 0.8333, 1.0, 0.1214], ["N", 0.6667, 0.1667, 0.1214], ["N", 0.8333, 0.5, 0.1214], ["N", 0.0, 0.8333, 0.1214], ["N", 1.0, 0.3333, 0.1214], ["Ga", 0.1667, 0.6667, 0.1621], ["Ga", 0.3333, 1.0, 0.1621], ["Ga", 0.1667, 0.1667, 0.1621], ["Ga", 0.3333, 0.5, 0.1621], ["Ga", 0.5, 0.8333, 0.1621], ["Ga", 0.5, 0.3333, 0.1621], ["Ga", 0.6667, 0.6667, 0.1621], ["Ga", 0.8333, 1.0, 0.1621], ["Ga", 0.6667, 0.1667, 0.1621], ["Ga", 0.8333, 0.5, 0.1621], ["Ga", 0.0, 0.8333, 0.1621], ["Ga", 1.0, 0.3333, 0.1621], ["N", 0.0, 0.5, 0.1754], ["N", 0.1667, 0.8333, 0.1754], ["N", 0.0, 0.0, 0.1754], ["N", 0.1667, 0.3333, 0.1754], ["N", 0.3333, 0.6667, 0.1754], ["N", 0.3333, 0.1667, 0.1754], ["N", 0.5, 0.5, 0.1754], ["N", 0.6667, 0.8333, 0.1754], ["N", 0.5, 0.0, 0.1754], ["N", 0.6667, 0.3333, 0.1754], ["N", 0.8333, 0.6667, 0.1754], ["N", 0.8333, 0.1667, 0.1754], ["Ga", 0.0, 0.5, 0.2161], ["Ga", 0.1667, 0.8333, 0.2161], ["Ga", 0.0, 0.0, 0.2161], ["Ga", 0.1667, 0.3333, 0.2161], ["Ga", 0.3333, 0.6667, 0.2161], ["Ga", 0.3333, 0.1667, 0.2161], ["Ga", 0.5, 0.5, 0.2161], ["Ga", 0.6667, 0.8333, 0.2161], ["Ga", 0.5, 0.0, 0.2161], ["Ga", 0.6667, 0.3333, 0.2161], ["Ga", 0.8333, 0.6667, 0.2161], ["Ga", 0.8333, 0.1667, 0.2161], ["N", 0.1667, 0.6667, 0.2294], ["N", 0.3333, 1.0, 0.2294], ["N", 0.1667, 0.1667, 0.2294], ["N", 0.3333, 0.5, 0.2294], ["N", 0.5, 0.8333, 0.2294], ["N", 0.5, 0.3333, 0.2294], ["N", 0.6667, 0.6667, 0.2294], ["N", 0.8333, 1.0, 0.2294], ["N", 0.6667, 0.1667, 0.2294], ["N", 0.8333, 0.5, 0.2294], ["N", 0.0, 0.8333, 0.2294], ["N", 1.0, 0.3333, 0.2294], ["H", 0.3333, 1.0, 0.2507], ["H", 0.1667, 0.1667, 0.2507], ["H", 0.3333, 0.5, 0.2507], ["H", 0.5, 0.8333, 0.2507], ["H", 0.6667, 0.6667, 0.2507], ["H", 0.6667, 0.1667, 0.2507], ["H", 0.8333, 0.5, 0.2507], ["H", 0.0, 0.8333, 0.2507], ["H", 1.0, 0.3333, 0.2507], ["Sc", 0.8715, 0.3707, 0.9399], ["Sc", 0.1352, 0.4915, 0.7473], ["N", 0.9849, 0.336, 0.7684], ["O", 0.8009, 0.6058, 0.6264], ["O", 0.6848, 0.3611, 0.9608], ["N", 0.9671, 0.0108, 0.7045], ["O", 0.1892, 0.8288, 0.8205], ["O", 0.2596, 0.9423, 0.7646], ["O", 0.7673, 0.6278, 0.9614], ["O", 0.109, 0.6275, 0.6715], ["Sc", 0.7159, 0.9413, 0.712], ["Si", 0.6653, 0.5503, 0.7659], ["O", 0.4161, 0.5297, 0.7143], ["Si", 0.0041, 0.1587, 0.9466], ["O", 0.3687, 0.0956, 0.7166], ["O", 0.9807, 0.509, 0.7183], ["Si", 0.1008, 0.6931, 0.8389], ["N", 0.8872, 0.2029, 0.9588], ["N", 0.9882, 0.519, 0.6216], ["O", 0.0376, 0.171, 0.9145], ["O", 0.0059, 0.2325, 0.6762], ["Sc", 0.4233, 0.7198, 0.6994], ["O", 0.3549, 0.5135, 0.8237], ["O", 0.0791, 0.379, 0.8194], ["N", 0.1868, 0.0157, 0.6707], ["O", 0.1404, 0.3168, 0.7229], ["N", 0.9128, 0.0764, 0.7915], ["Si", 0.3466, 0.1357, 0.6861], ["O", 0.5144, 0.1949, 0.7776], ["O", 0.7313, 0.1978, 0.8039], ["N", 0.0349, 0.5415, 0.9599], ["Sc", 0.0003, 0.3502, 0.6444], ["N", 0.8472, 0.1658, 0.6261], ["O", 0.5188, 0.9068, 0.7206], ["Si", 0.5748, 0.8578, 0.785], ["O", 0.3136, 0.1518, 0.6214], ["N", 0.0505, 0.7862, 0.7099], ["Sc", 0.1307, 0.2104, 0.8772], ["O", 0.7228, 0.0464, 0.6746], ["N", 0.5882, 0.5973, 0.7894], ["O", 0.9533, 0.5697, 0.8294], ["O", 0.3206, 0.1643, 0.9641], ["Si", 0.1827, 0.6906, 0.949], ["O", 0.6856, 0.8916, 0.7583], ["O", 0.1911, 0.9535, 0.9044], ["N", 0.585, 0.4913, 0.6703], ["O", 0.6398, 0.8155, 0.627], ["Si", 0.0129, 0.1809, 0.7085], ["N", 0.3553, 0.6705, 0.6198], ["O", 0.1963, 0.1533, 0.7553], ["Sc", 0.456, 0.0218, 0.7415], ["O", 0.1898, 0.4218, 0.8707], ["O", 0.1742, 0.8708, 0.6217], ["O", 0.0347, 0.0136, 0.6233], ["Sc", 0.2751, 0.7947, 0.7887], ["O", 0.1867, 0.3088, 0.9611], ["Si", 0.4394, 0.4636, 0.6861], ["Si", 0.4937, 0.8232, 0.6344], ["N", 0.5088, 0.9661, 0.7839], ["Si", 0.4235, 0.5571, 0.7924], ["Sc", 0.1069, 0.5436, 0.8882], ["Sc", 0.9386, 0.4516, 0.796], ["O", 0.4224, 0.7068, 0.7847], ["O", 0.5203, 0.9719, 0.6205], ["Sc", 0.8308, 0.3229, 0.706], ["O", 0.2982, 0.4437, 0.7712], ["O", 0.3214, 0.2721, 0.9177], ["O", 0.2051, 0.6235, 0.844], ["Sc", 0.8833, 0.0406, 0.6555], ["Si", 0.0271, 0.9058, 0.6905], ["N", 0.4841, 0.4512, 0.9612], ["Si", 0.8226, 0.4644, 0.6358], ["Si", 0.3318, 0.5072, 0.6312], ["N", 0.8216, 0.3693, 0.6652], ["N", 0.0072, 0.0177, 0.9601], ["O", 0.0246, 0.9008, 0.7773], ["Si", 0.1755, 0.0134, 0.6353], ["O", 0.1709, 0.8332, 0.9619], ["N", 0.6705, 0.3283, 0.6212], ["Sc", 0.1619, 0.9943, 0.9415], ["Sc", 0.3321, 0.3371, 0.7385], ["O", 0.4782, 0.17, 0.6656], ["O", 0.3561, 0.5221, 0.665], ["Si", 0.1861, 0.0344, 0.7767], ["Sc", 0.8053, 0.0694, 0.832], ["Sc", 0.6689, 0.1558, 0.6485], ["O", 0.6373, 0.0379, 0.8542], ["N", 0.0955, 0.6284, 0.7733], ["Sc", 0.1034, 0.2443, 0.7922], ["O", 0.9058, 0.8349, 0.6658], ["N", 0.4661, 0.1145, 0.8314], ["Sc", 0.4782, 0.3053, 0.8909], ["O", 0.6704, 0.2318, 0.7367], ["O", 0.3251, 0.7114, 0.9644], ["Si", 0.3342, 0.1568, 0.8326], ["N", 0.2299, 0.1282, 0.8062], ["O", 0.5416, 0.1732, 0.887], ["N", 0.3234, 0.2341, 0.8607], ["N", 0.2129, 0.7145, 0.9148], ["Si", 0.2281, 0.8402, 0.8923], ["O", 0.2387, 0.6791, 0.7183], ["O", 0.6731, 0.872, 0.8113], ["O", 0.3431, 0.2876, 0.6901], ["Si", 0.2097, 0.4788, 0.8388], ["Sc", 0.8238, 0.8644, 0.7841], ["Si", 0.5096, 0.0586, 0.8631], ["Sc", 0.0109, 0.7429, 0.7538], ["Si", 0.3338, 0.3109, 0.9498], ["O", 0.6331, 0.4601, 0.915], ["Sc", 0.1759, 0.6943, 0.6362], ["O", 0.8063, 0.6926, 0.7561], ["O", 0.6324, 0.7702, 0.6886], ["Si", 0.0954, 0.6615, 0.7036], ["Si", 0.5586, 0.1172, 0.8024], ["Si", 0.6224, 0.3204, 0.7569], ["O", 0.863, 0.1605, 0.7224], ["Sc", 0.8171, 0.1516, 0.7671], ["O", 0.9735, 0.1189, 0.8526], ["O", 0.4591, 0.4811, 0.6192], ["N", 0.1752, 0.38, 0.622], ["O", 0.0945, 0.7314, 0.8716], ["Sc", 0.7052, 0.6923, 0.6587], ["O", 0.9373, 0.4106, 0.9033], ["O", 0.7493, 0.4492, 0.7755], ["N", 0.5539, 0.4138, 0.7444], ["Sc", 0.5089, 0.3349, 0.6412], ["O", 0.3697, 0.913, 0.8737], ["O", 0.4217, 0.8141, 0.6637], ["Si", 0.6446, 0.4822, 0.9476]]}, "definitions": "The barrier for holes is the channel's valence edge less the insulator's, and that for electrons is the insulator's conduction edge less the channel's. By our own rule, the glass's valence edge passes over one filled level for every 20 anions, which in oxides usually puts it 0.2 to 0.7 eV under the highest, and with nitrogen can put it further. Its conduction edge passes over up to as many empty levels that are spread over fewer than ten atoms.", "run_times": ["r²SCAN and HSE06 on the channel's crystal (4 atoms): 11 s on 16 vCPUs (Intel Xeon).", "melt, quench and vibrations of the glass with PET-MAD, 6 runs (116 atoms): 2,148 to 4,333 s each on 4 vCPUs (AMD EPYC).", "r²SCAN relaxation of the glass in the DFT code, 6 runs (116 atoms): 137 to 401 s each on 16 vCPUs (AMD EPYC, Intel Xeon).", "levels of the glass in the DFT code, once with HSE06 and twice with dielectric-dependent PBE0, 6 runs (116 atoms): 233 to 393 s each on 16 vCPUs (AMD EPYC, Intel Xeon).", "melt and quench of the insulator on the channel with PET-MAD, 10 runs (297 atoms): 944 to 4,767 s each on 16 vCPUs (AMD EPYC, Intel Xeon).", "r²SCAN relaxation of the stack in the DFT code, 10 runs (387 atoms): 344 to 1,534 s each on 16 vCPUs (AMD EPYC, Intel Xeon)."]}